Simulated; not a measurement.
{"formula": "Tl2NiRh3F12", "space_group": "R-3m", "property": "Bader charges", "method": {"name": "r²SCAN+U (U = 2.4 eV on Ni), with Bader's analysis of the density", "program": "our DFT code", "known_error": "In our tests on over 100 crystals, our DFT code's and VASP's mean charges of an element differed by 0.01 e in the median, and by about 0.3 e at most, in perchlorates, where our DFT code's match a calculation with all the electrons."}, "notes": ["Sites are numbered by element in the order of the structure's list, and are given only where an element's atoms differ by 0.05 e or more.", "A Bader charge is not an oxidation state: in a salt it's usually smaller, and in an alloy it also counts how the atoms share the space.", "Our own script averages the atoms' charges, and gives any maximum of the density on a bond between two like atoms of a non-metal or metalloid to those atoms.", "Electrons between the atoms, as in an electride, count as an atom's unless the density has a maximum there.", "The values leave out spin–orbit coupling.", "The remaining notes are on the crystal's structure and ground state.", "r²SCAN+U can choose the wrong magnetic order, or give one to a crystal that really has none."], "caution": "The crystal's structure or ground state is in some doubt; see the notes after the results.", "structure": {"cell": {"a": 7.426, "c": 17.835}, "sites": [["Tl", "6c", 0, 0, 0.3435], ["Ni", "3a", 0, 0, 0], ["Rh", "9d", 0.5, 0, 0.5], ["F", "18h", 0.1317, 0.8683, 0.9418], ["F", "18h", 0.1305, 0.8695, 0.198]], "relaxed_in": "r²SCAN+U (U = 2.4 eV on Ni)", "starting_structure": "a calculated one from the Alexandria database"}, "values": {"mean_charges_e": {"Tl": 0.92, "Ni": 1.52, "Rh": 1.56, "F": -0.67}, "charges_of_unlike_sites_e": {"F1": -0.69, "F2": -0.64}, "mean_basin_volumes_Å3": {"Tl": 34.1, "Ni": 8.6, "Rh": 12.9, "F": 13.8}}, "ground_state": {"method": "r²SCAN+U", "program": "our DFT code", "energy_above_hull_meV_per_atom": 51, "magnetic_order": "ferromagnetic"}, "notes_on_the_results": {"notes": ["The remaining notes are on the crystal's structure and ground state.", "The ground state's Fermi level lies about 0.2 eV above a gap of about 0.9 eV, with 1 electron between them for every 18 atoms.", "The crystal comes out as a metal with its U, which suits insulators: a U favours moments, and an order of charges or orbitals that would open a gap can be missed."]}, "run_times": {"this_property": ["Our DFT code, r²SCAN+U single point with Bader charges (18 atoms, 400 k-points, spin-polarised): 48 s on 16 vCPUs (Intel Xeon)."]}}